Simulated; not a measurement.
{"fragment": "HCOO", "formula": "CHO2", "covered_by": "N(CH3)2*, 4 in the cell, or 3.6 a nm²", "face": "Mo(321)", "about": "Part of a network of reactions for the thermal atomic layer deposition of Mo on itself. The slab was cut from the crystal at rev-vdW-DF2's lattice (a = 3.149 Å), and is 8.2 Å thick, with its lowest 45% of atoms held. It has narrow (110) terraces, between close-packed steps. In rev-vdW-DF2's tests of this slab with Cl, CO and an adatom, a finer k-mesh than the energies' moved an energy of adsorption by up to 0.02 eV (0.9%), a wider cell (where the site was the same) by 0.010 eV (0.5%), and more held layers by 0.007 eV (0.4%), where the percentages are of those energies' mean size.", "method": "Plane-wave PAW DFT in our DFT code. rev-vdW-DF2 made the structures and vibrations, from starts that learned potentials proposed, and r²SCAN+rVV10, optB88-vdW and RPBE are single points on those structures. optB88-vdW is close kin to rev-vdW-DF2, so their agreement shows little. RPBE has no dispersion, so it binds large fragments too weakly, to the slab and to each other. A star marks what is adsorbed. Energies are electronic, with no zero-point energy unless they say so. PET-MAD ran with D3 dispersion. The slab is Mo66, with its lowest 30 atoms held, in a cell of 1.11 nm² by 25 Å, with a dipole correction. Its k-mesh is 2×2 shifted for structures and 3×3 for energies, which are extrapolated from a Gaussian smearing of 0.2 eV. Each energy had a search for lower electronic states. rev-vdW-DF2's also tested for a magnet, and the other methods have spin only where it found one. In a bond or a structure the slab's atoms are marked (s) and the layer's (l), and z is from the slab's highest atom under the layer alone. Atoms count as bonded within 1.22 times the sum of their covalent radii plus 0.1 Å, and hollows of different stacking aren't told apart. Wavenumbers are with the slab held still, so by the reduced mass the stretch of a bond to one of its atoms is too low, by up to about half where that atom is much the lighter. The layer is held still too, so the stretch of a heavy atom's bond to one of its light atoms can be several times too low. The layer's copies are spectators, and whatever the equation names is added to them. Every structure has that same count, which stay whole on the slab but are arranged anew, and its energy is taken against the layer alone, as its own search arranged it, which needn't be the lowest way. What is added can squeeze the spectators into the rest of a small cell, which can cost more than on a wide face at this coverage. Only a metal atom that is added, bare or in a complex, may bond to spectators, and not if one of its ligands is their like. Any other bond to one counts as another species, and so as another step. Whether such a layer would form, or last at a process's temperature, isn't tested here.", "the_layer_alone_in_rev-vdW-DF2": {"copies_by_their_bonds": {"N to 2 Mo": 4}}, "known_errors": ["Against 9 binding energies of H, O and small molecules on Ru, Rh and Ir, derived from measurements, the mean absolute error was 0.33 eV (29% of the mean size) in rev-vdW-DF2, 0.49 (43%) in r²SCAN+rVV10, 0.33 (29%) in optB88-vdW and 0.29 (25%) in RPBE. In rev-vdW-DF2, all of them were too strong. RPBE's error is mostly that of NH₃ and two alkanes, which it binds too weakly or not at all. In rev-vdW-DF2, 7 differences between them of over 0.2 eV (0.61 on average) were 25% off, and 100% had the right sign. So rev-vdW-DF2 missed our pass mark (0.2 eV and 25%, with differences under 50% off and 85% right in sign). Trends between faces are barely tested. No measured case had a halogen, a precursor or a large ligand, or was on Mo or a compound.", "That check is of clean faces. Among spectators only two values were checked, water's binding among O on Ru and CO's barrier to burning among O on Rh (with 0.44 of a layer, against the measured 0.5), and the mean absolute error was 0.18 eV (20% of the mean size) in rev-vdW-DF2, 0.33 (37%) in r²SCAN+rVV10, 0.18 (21%) in optB88-vdW and 0.27 (30%) in RPBE. These are too few for a pass.", "A lower arrangement may exist. A fragment that is no step's reactant has seldom had such a start.", "Of 161 random states and tops on covered faces, a search twice as long from another seed found one lower by over 0.1 eV for 29 (18%), by 1.12 eV at most, and only a higher one for 25. It found one for 1 of the 2 that had none.", "In 14 random cases with no spin in the narrower cells, VASP's r²SCAN+rVV10 gave the saddles' heights over their two ends within 0.008 eV of this program's on average (1.0% of their mean size), and 0.04 eV at worst."], "search": "The learned potential PET-MAD relaxed 68 starts, and then 32 changes to the lowest. Another learned potential relaxed the lowest again. DFT relaxed 5 of the proposed structures.", "reaction": "2 H2O(g) + CH4(g) → HCOO* + 3.5 H2(g)", "its_energy_eV": {"covered": {"rev-vdW-DF2": -0.12, "r²SCAN+rVV10": -0.15, "optB88-vdW": -0.23, "RPBE": 1.31, "range": "1.54 eV, 340% of their mean size (0.11 eV without RPBE)", "signs": "differ, but only by RPBE's"}, "clean": {"rev-vdW-DF2": -0.43, "r²SCAN+rVV10": -0.39, "optB88-vdW": -0.59, "RPBE": 0.28}}, "rise_from_the_clean_face_eV": {"rev-vdW-DF2": 0.31, "r²SCAN+rVV10": 0.24, "optB88-vdW": 0.36, "RPBE": 1.03, "range": "0.79 eV, 163% of their mean size (0.12 eV without RPBE)", "signs": "agree"}, "in_rev-vdW-DF2": {"bonded": "O to 2 Mo (×2); C to 2 Mo", "bonded_on_the_clean_face": "O to 1 Mo (×2)", "bonds_to_the_slab_Å": {"O1–Mo(s)": [2.13, 2.18], "C2–Mo(s)": [2.29, 2.48], "O4–Mo(s)": [2.16, 2.25]}, "own_bonds_Å": {"O1–C2": 1.38, "C2–H3": 1.1, "C2–O4": 1.37}, "bader_charge_e": -1.33, "bader_charges_e": {"O1": -1.09, "C2": 0.83, "H3": 0.04, "O4": -1.11}, "work_function_eV": {"the_layer_alone": 3.26, "with_it": 3.3}, "wavenumbers_cm-1": "163 224 319 336 405 481 583 806 1023 1083 1311 2989", "to_the_nearest_spectators_Å": ["O1–H(l) 2.32", "H3–H(l) 2.41", "O1–N(l) 2.87"], "structure_Å": "O1 0.00 0.00 1.44; C2 -1.12 -0.78 1.20; H3 -1.86 -0.73 2.01; O4 -0.96 -2.05 0.72; Mo(s) 1.40 -0.56 -0.14; Mo(s) -0.74 1.31 -0.08; Mo(s) -1.76 -1.01 -0.99; Mo(s) 0.33 -2.86 -0.94; H(l) 1.06 -1.24 3.08; H(l) -3.97 -1.76 1.50; N(l) -1.38 2.52 1.58"}, "run_times": ["a search for a fragment's layers with the learned potential PET-MAD (156 atoms): 4,475 s on 16 vCPUs (AMD EPYC).", "anneals by molecular dynamics, and relaxations with a learned potential, and not DFT (102 atoms): 119 s on one shared H100.", "relaxations with a learned potential, and not DFT, 2 runs (102 to 106 atoms): 1 to 2 s each on one shared H100.", "rev-vdW-DF2 relaxation of a slab in our DFT code, 10 runs (102 to 106 atoms): 120 to 517 s each on 16 vCPUs (AMD EPYC, Intel Xeon).", "rev-vdW-DF2 single point on a slab in our DFT code, with a search for lower electronic states, 3 runs (102 to 106 atoms): 28 to 530 s each on 16 vCPUs (AMD EPYC).", "a search for a fragment's poses with the learned potential PET-MAD (70 atoms): 503 s on 16 vCPUs (AMD EPYC).", "a search for a fragment's poses among spectators with the learned potential PET-MAD (106 atoms): 766 s on 16 vCPUs (Intel Xeon).", "r²SCAN+rVV10 single point on a slab in our DFT code, with a search for lower electronic states, 2 runs (102 to 106 atoms): 228 to 267 s each on 16 vCPUs (AMD EPYC, Intel Xeon).", "optB88-vdW single point on a slab in our DFT code, with a search for lower electronic states, 2 runs (102 to 106 atoms): 95 to 121 s each on 16 vCPUs (AMD EPYC, Intel Xeon).", "RPBE single point on a slab in our DFT code, with a search for lower electronic states, 2 runs (102 to 106 atoms): 81 to 145 s each on 16 vCPUs (AMD EPYC, Intel Xeon).", "rev-vdW-DF2 force constants of an adsorbate by finite differences in our DFT code (106 atoms): 472 s on 16 vCPUs (AMD EPYC)."]}